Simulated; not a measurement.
{"formula": "ScAlIrO6", "space_group": "P-31c", "property": "phonon spectrum", "method": {"name": "harmonic phonons by finite displacements in r²SCAN", "program": "The DFT code for the forces and phonopy 4.13 for the interpolation, with our own scripts for the force constants and sums", "known_error": "In our tests of r²SCAN on magnetic insulators, mostly with a U, the highest optical frequency at Γ, without any longitudinal shift, was typically 1% from the measured one and at worst 35% (17 crystals), and the entropy, which lacks the spins' part, up to 22% too low (4)."}, "notes": ["The force constants are from frozen waves at 8 distinct wavevectors, on a superlattice that is at least 9 Å across.", "In its magnetic state the force constants repeat in a cell 2 times the primitive one, in which modes are counted.", "The LO–TO splitting is from Born charges and ε∞ found by perturbation theory with PBEsol+U, on the crystal as relaxed in PBEsol+U, with a U of 2.5 eV on Ir, so the longitudinal modes and the highest frequency are less sure than the rest.", "The modes are counted in a larger cell than the crystal's primitive one, and each wave holds several of the crystal's own. So Γ, the zone's boundary and a wave that doubles the cell are here the larger cell's, and no frequency counts as the crystal's value at one of those.", "On a superlattice under 10 Å across the displacements may be off by 5% or more, since it has few of the long waves on which they rest.", "The sums over the modes are given whether or not the crystal survives to each temperature, and leave out anharmonicity, thermal expansion and the spins' part.", "An instability between the calculated wavevectors could be missed, as could a weak one to a uniform strain.", "The Debye temperature is that of a Debye spectrum with the same mean frequency, and can lie far from the usual one, which rests on the sound waves.", "Wavevectors q are in the reciprocal axes of the conventional cell.", "The values leave out spin–orbit coupling.", "The remaining notes are on the crystal's structure and ground state.", "With spin–orbit coupling a gap in r²SCAN is usually too narrow, so it needn't be nearer the real one than the gap without.", "The magnetic orders were compared without spin–orbit coupling, which is strong on Ir, and can change which is lowest.", "r²SCAN can choose the wrong magnetic order, or give one to a crystal that really has none."], "caution": "The crystal's structure or ground state is in some doubt; see the notes after the results.", "structure": {"cell": {"a": 4.949, "c": 9.062}, "sites": [["Sc", "2b", 0, 0, 0], ["Al", "2c", "1/3", "2/3", 0.25], ["Ir", "2d", "2/3", "1/3", 0.25], ["O", "12i", 0.005, 0.3534, 0.1365]], "relaxed_in": "r²SCAN", "starting_structure": "a calculated one from the Alexandria database"}, "values": {"has_imaginary_modes": false, "highest_frequency_cm-1": 758, "dispersion_in_the_larger_cell_cm-1": {"(ζ, 0, 0)": {"ζ = 0": [0, 0, 0, 84, 105, 108, 108, 111, 131, 133, 147, 163, 180, 183, 188, 194, 201, "…", 722, 724, 740, 753, 758], "ζ = 1/4*": [67, 83, 99, 106, 110, 112, 123, 126, 129, 136, 146, 157, 181, 185, 186, "…", 717, 726, 739, 741, 749], "ζ = 1/2": [84, 84, 105, 105, 110, 110, 133, 133, 147, 147, 163, 163, 180, 180, 184, 184, 201, 201, 204, 204, 222, 222, 228, 228, 254, 254, 259, 259, 285, 285, "…", 657, 657, 704, 704, 710, 710, 724, 724, 740, 740]}, "(ζ, ζ, 0)": {"ζ = 0": [0, 0, 0, 84, 105, 108, 108, 111, 131, 133, 147, 163, 180, 183, 188, 195, 201, "…", 722, 724, 740, 753, 758], "ζ = 1/3*": [83, 86, 105, 108, 110, 115, 131, 136, 139, 148, 149, 153, 177, 179, 183, "…", 718, 725, 735, 737, 748], "ζ = 1/2": [84, 84, 105, 105, 110, 110, 133, 133, 147, 147, 163, 163, 180, 180, 184, 184, 201, 201, 204, 204, 222, 222, 228, 228, 254, 254, 259, 259, 285, 285, "…", 657, 657, 704, 704, 710, 710, 724, 724, 740, 740]}, "(0, 0, ζ)": {"ζ = 0": [0, 0, 0, 84, 105, 108, 108, 111, 131, 133, 147, 163, 180, 183, 188, 188, 201, "…", 722, 724, 740, 753, 758], "ζ = 1/4*": [36, 36, 55, 92, 96, 96, 108, 109, 122, 127, 150, 162, 181, 188, 194, 198, "…", 724, 727, 737, 754, 757], "ζ = 1/2": [69, 69, 69, 69, 97, 97, 105, 105, 115, 115, 157, 157, 187, 187, 203, 203, 217, 217, 219, 219, 221, 221, 227, 227, 243, 243, 282, 282, 282, 282, "…", 655, 655, 712, 712, 717, 717, 733, 733, 755, 755]}}, "density_of_states": {"bin_width_cm-1": 40, "percent_of_modes": [0, 1, 6, 4, 5, 7, 5, 6, 8, 7, 6, 7, 1, 7, 6, 10, 5, 4, 4]}, "mean_frequency_cm-1": 413, "mean_frequency_by_element_cm-1": {"Sc": 236, "Al": 400, "Ir": 208, "O": 479}, "debye_temperature_of_the_mean_frequency_K": 793, "widest_gap_cm-1": 26, "branch_groups": [{"branches": 60, "range_cm-1": [0, 430], "kinetic_energy_percent": {"O": 50, "Sc": 19, "Ir": 18, "Al": 13}}, {"branches": 8, "range_cm-1": [449, 482], "kinetic_energy_percent": {"O": 89}}, {"branches": 40, "range_cm-1": [508, 758], "kinetic_energy_percent": {"O": 88}}], "zero_point_energy_meV_per_atom": 76.8, "vibrational_free_energy_meV_per_atom": {"50 K": 77, "100 K": 76, "200 K": 70, "298 K": 57, "600 K": -15, "1000 K": -165}, "vibrational_entropy_J_per_K_mol_atoms": {"50 K": 0.6, "100 K": 2.8, "200 K": 9.1, "298 K": 15.3, "600 K": 29.7, "1000 K": 41.7}, "isochoric_heat_capacity_J_per_K_mol_atoms": {"50 K": 1.6, "100 K": 5.4, "200 K": 13.1, "298 K": 17.8, "600 K": 22.7, "1000 K": 24.1}, "isochoric_specific_heat_at_298_K_J_per_g_K": 0.444, "mean_on_site_force_constant_N_per_m": {"Sc": 166, "Al": 288, "Ir": 794, "O": 241}, "rms_displacement_along_one_axis_at_298_K_Å": {"Sc": 0.068, "Al": 0.063, "Ir": 0.051, "O": 0.07}, "rms_displacement_along_one_axis_at_0_K_Å": {"Sc": 0.042, "Al": 0.044, "Ir": 0.025, "O": 0.052}, "rms_displacement_by_axis_at_298_K_Å": {"Sc": {"c": 0.063, "perpendicular to c": 0.07}, "Al": {"c": 0.071, "perpendicular to c": 0.059}, "Ir": {"c": 0.057, "perpendicular to c": 0.047}, "O": {"c": 0.073, "perpendicular to c": 0.068}}}, "ground_state": {"method": "r²SCAN", "program": "dft", "energy_above_hull_meV_per_atom": 56, "magnetic_order": "antiferromagnetic", "kind_of_order_is_decided_in_this_method": false}, "notes_on_the_results": {"notes": ["At Γ the optical modes are at 84, 105, 108, 108, 111, 131, 133, 147, 163, 180, 183, 187, 188, 201, 203, 203, 223, 229, 233, 237, 238, 242, 253, 259, 266, 268, 286, 288, 294, 302, 303, 304, 311, 316, 321, 332, 335, 344, 346, 349, 356, 356, 359, 360, 364, 378, 382, 386, 399, 400, 402, 403, 404, 406, 416, 420, 428, 449, 451, 455, 463, 467, 468, 468, 471, 519, 521, 522, 522, 530, 531, 537, 538, 540, 546, 569, 570, 585, 597, 599, 599, 600, 608, 608, 611, 611, 612, 613, 614, 635, 637, 638, 639, 640, 640, 647, 648, 656, 712, 714, 722, 724, 740, 753 and 758 cm⁻¹. That is without the field of a longitudinal wave, which raises no mode above the highest.", "On the zone's boundary, where a wave doubles the cell, the lowest mode at each point is 69 cm⁻¹ at q = (1/4, 0, 0), 69 cm⁻¹ at q = (0, 0, 1/2), 82 cm⁻¹ at q = (1/4, 0, 1/2), 84 cm⁻¹ at q = (1/2, 0, 0), 98 cm⁻¹ at q = (1/2, −1/4, 1/2), 98 cm⁻¹ at q = (1/4, 1/4, 0) and 104 cm⁻¹ at q = (1/2, 0, 1/2). The softest has 58% of its kinetic energy on Ir, 26% on O and 11% on Sc.", "The forces are those of its calculated antiferromagnetic order at 0 K.", "The dispersion's lines are in the reciprocal axes of the conventional cell, and run from Γ up to the wave that doubles the cell in which modes are counted, so each point also has the modes that are folded onto it. A point with * is interpolated, which is least sure for the lowest branches, and can make a real mode imaginary. At ζ = 0 the longitudinal modes have their shift for that direction. On a superlattice under 10 Å across, a low mode with * can be off by half or more, as one was in our test of HfVGe. The moments make some equivalent directions unlike. Each line is only one of those, and its indices don't say which. Only the lowest and the highest modes are listed, and … stands for the rest.", "The remaining notes are on the crystal's structure and ground state.", "The magnetic order is undecided, since the states that were compared may fill their orbitals differently.", "The ground state's band edges weren't searched for again with spin–orbit coupling, so its gap with that may be too wide.", "Without a U, the gap in r²SCAN of a compound with moments on an open d shell can be several times too narrow."]}, "run_times": {"this_property": ["r²SCAN single point, 244 runs (spin-polarised): from 1.8 min (72 atoms, 80 k-points) to 11 min (144 atoms, 40 k-points) on 16 vCPUs, summing to 25 h.", "PBEsol+U single point, 8 runs (72 atoms, spin-polarised): from 26 s (3×3×3 k-mesh) to 61 s (54 k-points) on 16 vCPUs, summing to 5.4 min.", "PBEsol+U search for the lowest filling of the orbitals (72 atoms, 4 k-points, spin-polarised, light settings): 34 s on 4 vCPUs (AMD EPYC).", "PBEsol+U relaxation (72 atoms, 36 k-points, spin-polarised, 6 steps): 85 s on 16 vCPUs (AMD EPYC).", "PBEsol+U single point with band energies, 3 runs (72 atoms, 54 k-points, spin-polarised): from 79 s (bands at 34 k-points) to 2.8 min (bands at 85 k-points) on 16 vCPUs (AMD EPYC), summing to 5.7 min.", "PBEsol+U DFPT permittivity and Born charges with their ground state (72 atoms, 54 k-points, further k-points of its own for the field's response, spin-polarised): 13 min on 16 vCPUs (AMD EPYC).", "phonopy, phonon spectrum and thermal properties from given force constants (36 atoms): 10 s on 4 vCPUs (AMD EPYC).", "phonopy, phonon density of states from given force constants (36 atoms): 4 s on 4 vCPUs (AMD EPYC).", "phonopy, phonon dispersion from given force constants (36 atoms): 2 s on 4 vCPUs (AMD EPYC).", "Together these used 408 vCPU-hours."]}}